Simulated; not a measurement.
{"property": "adsorption energy", "adsorbate": "Zr(NMe2)4", "adsorbate_name": "tetrakis(dimethylamido)zirconium", "adsorbate_formula": "C8H24N4Zr", "surface": "TiN(111), with a full layer of NH in the places of the next N", "series": ["Adsorption of compounds of Zr on TiN(111), with a full layer of NH in the places of the next N, changing the ligands", "Adsorption of the compounds M(NMe2)4 on TiN(111), with a full layer of NH in the places of the next N, changing the central atom M", "Adsorption of Zr(NMe2)4 on NHx-ended nitrides, changing the nitride", "Adsorption of Zr(NMe2)4 on TiN(111), changing how the surface is ended"], "definition": "The energy of the slab with one adsorbate, less those of the relaxed clean slab and the free adsorbate, so that a negative one means binding. It has no zero-point, thermal or spin–orbit term.", "method": "Plane-wave PAW DFT, with a dipole correction and Gaussian smearing of 0.2 eV, extrapolated to none. r²SCAN+rVV10 relaxed the slabs at a cutoff of 570 eV with a shifted 2×2 mesh, and their energies are single points with a shifted 3×3 mesh. rev-vdW-DF2 and vdW-DF2 each relaxed the lowest structure and its references again, with no search of its own (so a looser form may be lower in it) and with the slab scaled to its own lattice, at 510 eV (570 for vdW-DF2). The free adsorbate is in a box, at Γ with 0.01 eV of smearing, relaxed from a conformer that the learned potential OrbMol chose. The DFT code's cutoffs are the middle of a smooth edge, and its single points have its search for lower electronic states. The slab's runs have no spin.", "slab": "The slab was cut from the bulk crystal, with 7 atomic layers, of which 4 are Ti. The lowest 3 are held at the bulk's places. A held layer of O covers its back. Its pattern was then repeated in a wider cell. Its cell has 76 Ti, 76 N, 19 H and 19 O, and one adsorbate on one side, which is 0.68 per nm².", "search": "The learned potential PET-MAD with D3 and another learned potential proposed poses from 240 starts and 48 further moves. DFT took a few steps in 10 trials, and went on to relax 4. The search was for the whole molecule, and didn't look for its reactions, whose products may lie much lower. Starts were put in contact, so a barrier may lie between the gas and a structure here.", "known_errors": "This sort of face wasn't checked against measurements. On others r²SCAN+rVV10 mostly bound small adsorbates too strongly, with mean errors of 23% for atoms, radicals and CO on bare metals, 31% for other molecules there and 41% on bare conducting compounds. Against the RPA on its own structures, on Cu, Ru, Mo and TiN, r²SCAN+rVV10 bound molecules more strongly by 0.42 eV on average (44%, in 38 cases), and atoms and radicals by 0.45 eV (12%, in 17). rev-vdW-DF2 did so by 21% and 13%. In 70 random cases, two searches that were at least as thorough as this one differed by over 0.05 eV in five (by up to 1.2 eV, or about 50%), and in a sixth only one of them found a minimum with the molecule whole. So a lower structure is missed in a few per cent or more. In 25 cases, 1.3 to 2 times the area moved the energy by 0.02 eV on average (1%), and 0.19 at most. On ten metallic faces two more held layers moved CO's and O's energies by 0.06 eV on average (2%), and by 0.13 at most.", "notes": ["The full, ordered layer is an idealised ending."], "adsorption_energy_eV": {"r²SCAN+rVV10": -0.9, "rev-vdW-DF2": -0.75, "vdW-DF2": -0.77}, "agreement": "The 3 functionals agree on the sign. They span 0.15 eV, or 17% of r²SCAN+rVV10's value.", "log10_of_the_desorption_rate_per_s": {"about": "Only an estimate, which takes the binding energy for the barrier. Its prefactor of 1e16 per second is assumed, and could be off by two or three powers of ten. Each 0.1 eV of error in the energy is about another, and r²SCAN+rVV10 mostly binds too strongly, so the true rate is probably higher, and may lie outside the range. A reaction may come first.", "150 °C": {"r²SCAN+rVV10": 5, "range_over_the_functionals": [5, 7]}, "300 °C": {"r²SCAN+rVV10": 8, "range_over_the_functionals": [8, 9]}}, "in_r²SCAN+rVV10": {"geometry": {"about": "A bond here is a distance within 0.4 Å of the sum of two covalent radii, or 0.3 Å with H.", "binding": "No atom of it is within bonding distance of the surface. It accepts 1 hydrogen bond.", "hydrogen_bonds_ang": [{"surface N–H···N": 2.4}], "height_of_its_lowest_C_over_the_outermost_N_ang": 3.07, "its_most_changed_bonds_free_and_adsorbed_ang": {"Zr–N": [[2.059, 2.072], [2.058, 2.068], [2.058, 2.051], [2.058, 2.056]]}, "largest_move_in_the_slab_but_for_H_ang": {"Ti": 0.02}, "shortest_distance_to_its_periodic_images_ang": 5.83}, "parts_of_the_energy_eV": {"straining_the_slab": 0.03, "straining_the_adsorbate": 0.13, "between_its_periodic_images_without_the_slab": -0.01, "joining_the_two_in_those_shapes": -1.05}, "rVV10's_term_within_the_whole_eV": -0.75, "bader_charges_e": {"net_on_the_adsorbate's_atoms": 0.03, "at_its_closest_bonds_before_and_after": {"surface H (which had bonds to 1 N)": [0.35, 0.38], "adsorbate N (which had bonds to 2 C and 1 Zr)": [-1.26, -1.25]}}, "dipole_of_the_free_adsorbate_debye": 0.03, "work_function_clean_and_covered_eV": [2.49, 2.51], "other_relaxed_structures": [{"binding": "No atom of it is within bonding distance of the surface. It accepts 1 hydrogen bond.", "energy_from_the_same_zero_eV": -0.84}, {"binding": "No atom of it is within bonding distance of the surface, and it has no ordinary hydrogen bond.", "energy_from_the_same_zero_eV": -0.83}], "structure": {"about": "In Å, from the slab's nearest atom, with z along the outward normal.", "cell_ang": [[13.02, 0.0, 0.0], [-6.51, 11.276, 0.0], [0.0, 0.0, 34.0]], "adsorbate": ["Zr 1.28 -4.43 2.93", "C -1.46 -3.49 2.71", "N -0.13 -3.04 2.37", "C -0.11 -1.63 2.07", "H -1.91 -2.89 3.52", "H -2.14 -3.45 1.85", "H -1.45 -4.53 3.06", "H -0.80 -1.39 1.25", "H 0.89 -1.32 1.74", "H -0.39 -1.01 2.94", "C 1.25 -5.43 5.93", "N 1.18 -4.33 5.00", "C 1.08 -3.06 5.68", "H 0.36 -5.46 6.58", "H 1.31 -6.38 5.41", "H 2.13 -5.35 6.59", "H 1.00 -2.23 4.97", "H 1.96 -2.86 6.32", "H 0.19 -3.02 6.33", "C 1.96 -7.27 2.79", "N 0.85 -6.38 2.48", "C -0.33 -7.11 2.11", "H 2.82 -6.71 3.16", "H 2.29 -7.83 1.90", "H 1.69 -8.00 3.56", "H -1.14 -6.43 1.82", "H -0.14 -7.77 1.25", "H -0.70 -7.74 2.94", "C 4.40 -4.57 2.07", "N 3.19 -3.84 2.39", "C 3.50 -2.48 2.80", "H 4.16 -5.57 1.69", "H 4.96 -4.06 1.28", "H 5.06 -4.67 2.94", "H 2.59 -1.96 3.14", "H 4.22 -2.45 3.62", "H 3.91 -1.90 1.96"], "nearest_atoms_of_the_slab": ["H 0.00 0.00 0.00", "H -1.81 -7.80 0.00", "H 5.84 -5.46 0.00", "H 1.04 -9.04 0.01", "H -2.49 -1.86 0.01", "H 5.47 -2.39 0.01", "H 3.40 -7.19 0.02", "H -2.08 -4.82 0.02", "H 0.72 -5.99 0.02", "H 2.99 -4.15 0.01", "H 2.72 -1.28 0.02", "H 0.28 -3.11 0.02", "N -0.03 -0.06 -1.01", "N -1.75 -7.79 -1.01", "N 5.80 -5.42 -1.01", "N 1.00 -8.98 -1.00", "N -2.43 -1.85 -1.00", "N 5.45 -2.44 -1.00", "N 0.65 -6.00 -1.00", "N 3.05 -4.23 -1.00", "N 0.31 -3.04 -1.00", "N -2.09 -4.82 -0.99", "N 3.39 -7.19 -0.99", "N 2.71 -1.26 -0.99", "H -4.83 -3.63 0.02", "H 5.11 0.52 0.02", "H 3.74 -10.17 0.02", "Ti -1.74 -0.27 -2.07"]}}, "as_the_other_functionals_relaxed_it": {"rev-vdW-DF2": {"lattice_longer_by_percent": 0.1, "binding": "No atom of it is within bonding distance of the surface, and it has no ordinary hydrogen bond.", "distance_from_its_Zr_to_H_ang": 3.38}, "vdW-DF2": {"lattice_longer_by_percent": 2.5, "binding": "No atom of it is within bonding distance of the surface, and it has no ordinary hydrogen bond.", "distance_from_its_Zr_to_H_ang": 3.52}}, "orbital_levels_from_the_vacuum_eV": {"about": "An empty level within 1.2 eV of the vacuum is left out.", "r²SCAN+rVV10": {"free_adsorbate": {"highest_filled": -4.71}}}, "runs_below": "They are those on the slab with its adsorbate, and any that ran out of memory. The references' had like inputs, and are left out with their warnings. The first steps were stopped after six on purpose, which the DFT code can call a failure.", "run_times": ["run in the DFT code that needed more memory, 9 runs: 66 to 422 s each on 8 vCPUs (AMD EPYC).", "relaxations with a learned potential, and not DFT (227 atoms): 47 s on one shared H100.", "search for poses with the learned potential PET-MAD-S 1.6.0 and D3 (227 atoms): 2,999 s on 16 vCPUs (Intel Xeon).", "r²SCAN+rVV10 first steps from several poses in the DFT code, 3 runs (227 atoms): 1,084 to 2,281 s each on 16 vCPUs (AMD EPYC, Intel Xeon).", "r²SCAN+rVV10 relaxation, 4 runs (227 atoms): 195 to 1,600 s each on 16 vCPUs (AMD EPYC).", "r²SCAN+rVV10 single point, 4 runs (227 atoms): 435 to 1,369 s each on 32 vCPUs (AMD EPYC, Intel Xeon).", "rev-vdW-DF2 relaxation (227 atoms): 347 s on 16 vCPUs (AMD EPYC).", "rev-vdW-DF2 single point (227 atoms): 176 s on 32 vCPUs (AMD EPYC).", "vdW-DF2 relaxation (227 atoms): 1,088 s on 16 vCPUs (AMD EPYC).", "vdW-DF2 single point (227 atoms): 230 s on 32 vCPUs (AMD EPYC)."]}